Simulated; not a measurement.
{"material": "amorphous Hf₇₄Ta₁₈Ge₈ oxide", "family": "optical oxide films and glasses", "design": {"base": "Hf", "second": "Ta", "second_percent": 18, "third": "Ge", "third_percent": 8, "fourth": null, "fourth_percent": 0}, "nominal_atomic_percent": {"Ge": 2.59, "Hf": 23.95, "O": 67.64, "Ta": 5.83}, "method": "One cell of this glass, which learned potentials quenched from the melt and DFT then relaxed. One cell's values scatter about the glass's. Springs kept the hot anions from pairing. So fast a quench leaves more disorder than a real glass has, and the composition may really crystallise or unmix. VASP then calculated the cells in r²SCAN+rVV10 at one k-point, without spin. A learned potential proposes how the ions follow a strain or a field, and directions in which it slides are pinned. That can leave one cell's modulus a fifth too high. The moduli are Voigt's averages, an upper bound. Neighbours are counted within 1.32 times the cation's usual distance to its three nearest anions, and their means are over the cations. The mean bond length averages each kind of bond's median. The formation energy is from the elements' crystals and molecules, with no correction. The electrons' responses are plain r²SCAN's. The spectrum is of independent electrons on a finer mesh, with the empty bands raised by HSE06's shift. Tauc's line is fitted where α is 30,000 to 200,000 per cm, and no gap is given where it ends well below the cells' lowest transitions. The index is at 633 nm, from ε∞ in a finite field, with that spectrum's dispersion.", "check_against_measurements": {"summary": "Against measurements on dense films and bulk glasses of oxides and oxynitrides, this method's mean error, and its root-mean-square error in a change, were: density 1% low and 5% (45 cases); Young's modulus 18% low and 21% (29 cases); index 1% high and 3% (34 cases); dielectric constant κ 3% low and 37% (76 cases); Tauc gap 13% low and 23% (31 cases, and 1 with no value). Over amorphous materials of all sorts, they were 1% high and 2% for 50 bond lengths, and 1% high and 13% for 53 coordination numbers. No formation energy or thermal conductivity was compared.", "properties": {"density": {"bar": "met", "least_change_taken_as_resolved": "12%"}, "Young's modulus": {"bar": "missed, with an error in a change of 21% (23% among films), against a bar of 11% and 64% for predicting no change", "least_change_taken_as_resolved": "26%"}, "refractive index": {"bar": "missed, with an error in a change of 4.1% among films, against a bar of 3.5% and 19% for predicting no change", "least_change_taken_as_resolved": "7%"}, "dielectric constant κ": {"bar": "missed, with an error in a change of 37% (45% among films), against a bar of 15% and 90% for predicting no change", "least_change_taken_as_resolved": "57%"}, "Tauc gap": {"bar": "missed, with an error in a change of 23%, against a bar of 9% and 39% for predicting no change", "least_change_taken_as_resolved": "26%"}, "mean bond length": {"bar": "missed, with an error in a change of 2.7% among films, against a bar of 2% and 22% for predicting no change", "least_change_taken_as_resolved": "4%"}, "mean coordination number": {"bar": "missed, with an error in a change of 13% (15% among films), against a bar of 10% and 69% for predicting no change", "least_change_taken_as_resolved": "17%"}}}, "atoms_in_the_cell": {"Ge": 3, "Hf": 24, "O": 69, "Ta": 6}, "density_g_per_cm3": 8.715, "youngs_modulus_gpa": 134.921, "mean_coordination": 6.152, "mean_bond_length_angstrom": 2.063, "formation_energy_ev_per_atom": -3.423, "static_dielectric_constant": 17.148, "refractive_index": 2.072, "tauc_gap_ev": 5.222, "bulk_modulus_gpa": 98.933, "shear_modulus_gpa": 53.005, "electronic_dielectric_constant": 4.162, "hse06_gap_between_levels_at_gamma_ev": 5.087, "failures": [], "structure_from_the_learned_potential": {"cubic_cell_side_angstrom": 10.935, "positions_angstrom": {"Ge": [[0.233, 0.061, 2.386], [3.884, 8.359, 1.864], [5.004, 6.563, 7.81]], "Hf": [[4.891, 3.253, 2.111], [9.359, 10.238, 10.466], [6.42, 3.243, 7.477], [1.019, 0.1, 8.56], [2.451, 5.677, 2.824], [9.046, 5.09, 9.458], [7.658, 3.454, 4.485], [10.54, 9.236, 5.196], [7.753, 1.408, 2.216], [0.004, 7.953, 7.999], [7.618, 10.322, 4.661], [3.106, 0.97, 0.305], [3.7, 8.732, 9.338], [4.23, 4.576, 10.169], [9.221, 1.399, 7.317], [0.109, 5.763, 5.005], [1.537, 6.645, 10.732], [6.402, 6.807, 3.794], [10.541, 3.271, 2.803], [9.647, 7.968, 2.138], [4.744, 0.285, 3.539], [3.069, 7.854, 5.313], [6.471, 1.588, 10.193], [3.998, 4.511, 5.463]], "O": [[5.606, 8.624, 10.183], [6.023, 2.162, 3.389], [2.447, 0.457, 7.03], [3.509, 1.302, 4.93], [2.548, 10.349, 9.729], [8.478, 3.496, 2.503], [4.955, 1.812, 7.407], [4.658, 9.949, 7.989], [8.6, 4.042, 0.126], [3.801, 7.68, 7.225], [4.703, 6.435, 4.996], [2.793, 7.666, 3.161], [7.489, 1.68, 8.457], [6.68, 10.697, 2.843], [2.22, 5.765, 5.001], [10.911, 5.599, 10.001], [1.809, 7.603, 8.947], [7.461, 6.157, 10.576], [9.041, 10.76, 6.091], [5.748, 3.436, 9.44], [8.412, 8.508, 0.447], [10.182, 3.411, 8.87], [9.947, 1.338, 2.224], [10.354, 9.791, 1.362], [9.047, 7.14, 8.792], [3.647, 4.193, 3.446], [8.262, 1.485, 4.195], [1.071, 7.8, 5.941], [2.859, 5.564, 0.904], [6.403, 4.721, 3.087], [0.264, 1.606, 6.847], [4.916, 0.528, 10.479], [2.251, 4.64, 9.527], [0.71, 10.451, 3.994], [9.786, 4.199, 4.55], [7.975, 0.622, 0.297], [0.327, 9.765, 7.116], [0.332, 7.203, 1.267], [10.053, 0.701, 9.103], [10.89, 9.267, 9.524], [5.829, 3.662, 5.524], [10.417, 7.345, 4.007], [2.429, 3.444, 6.229], [8.158, 2.864, 6.391], [9.167, 9.439, 3.63], [5.467, 4.919, 0.819], [7.73, 4.938, 7.904], [5.893, 0.154, 5.418], [4.748, 4.883, 7.429], [5.31, 7.462, 2.258], [10.164, 5.875, 6.872], [3.974, 10.048, 2.056], [9.216, 8.171, 6.439], [8.013, 9.617, 9.113], [3.885, 1.514, 2.208], [0.41, 3.44, 0.855], [0.657, 5.033, 3.035], [8.1, 6.485, 2.281], [6.615, 7.302, 7.808], [3.047, 8.139, 0.337], [1.659, 1.834, 9.711], [6.574, 2.658, 0.996], [6.87, 8.438, 4.73], [3.675, 2.973, 0.316], [1.502, 0.546, 1.364], [4.408, 6.534, 9.465], [7.662, 5.786, 5.257], [0.896, 2.3, 4.033], [3.797, 9.658, 5.035]], "Ta": [[8.292, 6.566, 6.831], [1.769, 1.843, 5.624], [7.381, 4.94, 1.266], [7.318, 8.044, 9.861], [4.377, 0.223, 6.646], [0.771, 3.507, 9.982]]}}, "structure_relaxed_by_dft": {"cubic_cell_side_angstrom": 10.844, "positions_angstrom": {"Ge": [[0.294, 10.817, 2.363], [3.927, 8.334, 1.797], [4.845, 6.473, 7.701]], "Hf": [[4.818, 3.272, 2.11], [9.3, 10.198, 10.464], [6.328, 3.314, 7.395], [1.014, 0.015, 8.492], [2.199, 5.777, 2.658], [8.9, 5.185, 9.144], [7.595, 3.455, 4.453], [10.608, 9.046, 5.174], [7.653, 1.355, 2.215], [10.779, 7.756, 7.966], [7.708, 10.29, 4.747], [3.163, 0.884, 0.378], [3.676, 8.661, 9.256], [4.119, 4.534, 10.103], [9.198, 1.57, 7.373], [0.107, 5.56, 5.084], [1.538, 6.544, 10.519], [6.42, 6.663, 3.767], [10.44, 3.094, 2.815], [9.652, 7.783, 2.155], [4.736, 0.279, 3.546], [3.055, 7.791, 5.229], [6.411, 1.651, 10.104], [3.877, 4.476, 5.297]], "O": [[5.499, 8.508, 10.244], [5.992, 2.129, 3.358], [2.485, 0.424, 6.969], [3.588, 1.423, 4.965], [2.528, 10.235, 9.703], [8.436, 3.432, 2.448], [4.936, 1.798, 7.447], [4.713, 9.841, 7.955], [8.544, 4.017, 10.761], [3.698, 7.654, 7.131], [4.711, 6.391, 4.973], [2.838, 7.674, 3.103], [7.477, 1.8, 8.441], [6.652, 10.524, 2.913], [2.221, 5.8, 4.854], [10.638, 6.158, 9.583], [1.832, 7.643, 8.853], [7.413, 6.14, 10.456], [9.0, 10.813, 6.192], [5.683, 3.488, 9.368], [8.403, 8.417, 0.473], [10.096, 3.506, 8.631], [9.821, 1.158, 2.162], [10.418, 9.533, 1.354], [8.675, 7.235, 8.537], [3.559, 4.317, 3.288], [8.249, 1.406, 4.175], [1.069, 7.596, 5.964], [2.869, 5.461, 0.838], [6.336, 4.685, 3.035], [0.347, 1.592, 6.896], [4.942, 0.477, 10.407], [1.99, 4.608, 9.517], [0.856, 10.155, 3.888], [9.726, 3.961, 4.599], [7.875, 0.65, 0.315], [0.466, 9.64, 7.012], [0.529, 6.849, 1.432], [10.08, 0.847, 9.206], [10.7, 9.213, 9.389], [5.722, 3.647, 5.443], [10.395, 7.137, 4.005], [2.204, 3.536, 6.059], [8.052, 2.874, 6.342], [9.11, 9.241, 3.653], [5.416, 4.922, 0.77], [7.456, 5.063, 7.725], [5.925, 0.105, 5.422], [4.525, 4.798, 7.339], [5.402, 7.578, 2.33], [9.906, 5.891, 6.832], [3.946, 10.049, 1.932], [9.24, 8.229, 6.413], [7.87, 9.693, 9.144], [3.805, 1.543, 2.288], [0.292, 3.394, 0.797], [0.632, 4.77, 3.146], [8.096, 6.364, 2.243], [6.367, 7.356, 7.741], [2.992, 8.029, 0.343], [1.784, 1.776, 9.579], [6.542, 2.723, 0.998], [7.07, 8.047, 5.137], [3.669, 2.896, 0.314], [1.436, 0.626, 1.288], [4.243, 6.458, 9.366], [7.665, 5.581, 5.128], [0.862, 1.992, 3.98], [3.81, 9.626, 4.937]], "Ta": [[7.963, 6.819, 6.577], [1.775, 1.794, 5.598], [7.345, 4.843, 1.136], [7.233, 8.05, 9.81], [4.41, 0.223, 6.639], [0.695, 3.252, 9.849]]}}, "run_times": ["melt and quench on the learned potential PET-MAD-S 1.6 (with VASP's single points, to correct its pressure), 6 runs (99 to 102 atoms): 7,184 to 9,713 s each on 4 vCPUs (AMD EPYC).", "r²SCAN+rVV10 relaxation in VASP, 6 runs (99 to 102 atoms): 444 to 2,945 s each on 16 vCPUs (AMD EPYC, Intel Xeon).", "r²SCAN response to a field in VASP, 4 runs (99 to 102 atoms): 1,216 to 2,168 s each on 16 vCPUs (AMD EPYC).", "r²SCAN+rVV10 force constants in VASP, 4 runs (99 to 102 atoms): 700 to 3,283 s each on 16 vCPUs (AMD EPYC).", "r²SCAN+rVV10 elastic constants in VASP, 6 runs (99 to 102 atoms): 1,447 to 2,281 s each on 16 vCPUs (AMD EPYC).", "HSE06 levels in VASP, 4 runs (99 to 102 atoms): 168 to 355 s each on 16 vCPUs (AMD EPYC, Intel Xeon).", "r²SCAN optical spectrum in VASP, 4 runs (99 to 102 atoms): 541 to 974 s each on 16 vCPUs (AMD EPYC)."]}